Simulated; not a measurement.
{"formula": "C24H12Cl4FeO10S8", "space_group": "C2/m", "property": "magnetic ground state among collinear orders", "method": {"name": "r²SCAN+rVV10", "program": "dft", "known_error": "On metals of V to Ni other than oxides and halides in our tests, it told rightly whether a magnet has a net moment or is an antiferromagnet in 82 of 96, made strong magnets' net moments 14% too large on average, and gave moments to 13 of 22 that have no magnetic order. Its competing phases and elements may have used any of our builds. Put on one zero, their energies agreed within 0.13 meV per atom in nine of ten, but about one magnetic run in fifty ended in another state."}, "notes": ["The moments are spins alone, and a site's is that within a sphere whose radius is about 0.4 of its atom's shortest bond.", "A label such as O1 counts that element's sites, in the structure's order.", "Moments that are too large can reverse the polarisation's sign, as they do in iron.", "In our tests, without rVV10, r²SCAN made most magnetic metals' net moments too large, a few by over half. A weak moment can be several times too large, and even a large one may not be real.", "Without a U, r²SCAN+rVV10 can turn an insulating salt or complex with moments into a metal."], "caution": "Some of these results are doubtful; see the notes after them.", "structure": {"cell": {"a": 7.079, "b": 16.928, "c": 13.506, "beta": 101.53}, "sites": [["Fe", "2a", 0, 0, 0], ["H", "8j", 0.1257, 0.4523, 0.9566], ["H", "8j", 0.1756, 0.4231, 0.7841], ["H", "8j", 0.2102, 0.076, 0.7981], ["C", "4i", 0.2379, 0, 0.5538], ["C", "4i", 0.2621, 0, 0.4547], ["C", "8j", 0.0051, 0.1608, 0.9448], ["C", "8j", 0.0121, 0.3049, 0.9446], ["C", "8j", 0.0154, 0.2317, 0.8949], ["C", "8j", 0.1963, 0.4603, 0.7219], ["C", "8j", 0.2187, 0.0397, 0.7334], ["O", "4i", 0.2955, 0, 0.0229], ["O", "8j", 0.0061, 0.0926, 0.9053], ["O", "8j", 0.0268, 0.3699, 0.9039], ["S", "8j", 0.2241, 0.4139, 0.6123], ["S", "8j", 0.2251, 0.0863, 0.621], ["Cl", "8j", 0.0351, 0.2318, 0.7693]], "relaxed_in": "r²SCAN+rVV10", "starting_structure": "a measured one from the Crystallography Open Database"}, "values": {"magnetic_order": "ferromagnetic", "kind_of_order_is_decided_in_this_method": false, "net_moment_μB_per_formula_unit": 4.4, "magnetisation_T": 0.065, "site_moments_μB": {"Fe": 3.81, "O1": 0.03, "O2": 0.06}, "spin_polarisation_at_fermi_level_percent": -68, "list_of_orders": [{"order": "parallel spins", "energy_meV_per_magnetic_atom": 0}, {"order": "spins opposed in none of the Fe–Fe pairs at 7.08 Å, none at 9.17 Å and all at 13.51 Å", "energy_meV_per_magnetic_atom": 2.6}, {"order": "spins opposed in all of the Fe–Fe pairs at 7.08 Å, half at 9.17 Å and all at 13.51 Å", "energy_meV_per_magnetic_atom": 4.5}, {"order": "spins opposed in all of the Fe–Fe pairs at 7.08 Å, half at 9.17 Å and none at 13.51 Å", "energy_meV_per_magnetic_atom": 4.5}]}, "ground_state": {"method": "r²SCAN+rVV10", "program": "dft", "energy_above_hull_meV_per_atom": 302}, "notes_on_the_results": {"notes": ["By their coarse meshes of k-points, the list's energies can be several meV off.", "The polarisation is averaged over about 0.1 eV, and is negative since it favours the minority spin.", "The magnetic order is undecided, since the lowest states are too close to rank with confidence. One of them has opposed spins and no net moment, and the values are for another.", "This is the lowest state found from seven collinear starts. The list's distances and energies, per Fe, are from rougher runs with fewer k-points, on the structure relaxed from parallel spins. With the full k-points, and relaxed only where that promised a gain, the best other state lies within 0.1 meV per Fe of it. The list leaves out further states, from +9.9 up.", "The ground state's Fermi level lies about 1.1 eV below a gap of about 0.8 eV, with 8 holes between them for every 59 atoms."]}}